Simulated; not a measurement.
{"formula": "PuPO4", "space_group": "P2_1/c", "property": "electronic permittivity and Born charges", "method": {"name": "HSE06 perturbation theory, with the ions held, on the structure from r²SCAN, in its magnetic order", "program": "dft", "known_error": "In our tests of HSE06 on 15 magnetic insulators, beside four in which it gave no value or didn't finish, the electronic permittivity was typically 6% from the measured one, and no crystal's mean error was much over 10%, except in two compounds of Eu, whose values were 20 and 51% too high."}, "notes": ["The indices and the reflectance, at normal incidence, hold well below the gap and above the vibrations, and the polarisability is by Clausius and Mossotti's relation. A single permittivity is a mean over directions, and the single index and the reflectance follow from the mean electronic permittivity. The principal indices are listed lowest first, and the birefringence is their spread.", "Tensors have x along a and y in the plane of a and b, and a Born tensor is that of the atom at its site's listed position, with a row for each direction of the field. An element's sites are numbered in the structure's order.", "The structure's stability wasn't tested in HSE06.", "The values leave out spin–orbit coupling.", "The remaining notes are on the crystal's structure and ground state.", "A partly filled 5f shell has several states in r²SCAN, and a calculation can end in one that is up to 0.1 eV per atom above the lowest, with another gap and another ranking of the magnetic orders.", "r²SCAN puts the filled 5f levels of plutonium too high and the empty ones too low, so the real gap may be much wider than r²SCAN's, as it was by 1.5 to 2 eV in our tests of three dioxides.", "With spin–orbit coupling a gap in r²SCAN is usually too narrow, so it needn't be nearer the real one than the gap without.", "r²SCAN can choose the wrong magnetic order, or give one to a crystal that really has none."], "caution": "Some of these results are doubtful; see the notes after them.", "values": {"electronic_permittivity": 3.48, "refractive_index": 1.86, "principal_refractive_indices": [1.838, 1.864, 1.891], "birefringence": 0.053, "reflectance_below_the_gap": 0.091, "electronic_polarisability_Å3_per_formula_unit": 7.98, "electronic_permittivity_tensor": [[3.56, 0, -0.03], [0, 3.38, 0], [-0.03, 0, 3.49]], "born_charges_e": [{"site": "Pu", "mean": 4.22, "tensor": [[4.1, 0.19, -0.14], [0.15, 4.12, -0.12], [-0.08, -0.16, 4.42]]}, {"site": "P", "mean": 3.73, "tensor": [[4.32, 0.05, 0.04], [0.04, 3.44, 0.06], [0.09, 0.05, 3.42]]}, {"site": "O1", "mean": -1.99, "tensor": [[-1.85, -0.4, -0.1], [-0.45, -2.2, -0.17], [-0.08, -0.08, -1.93]]}, {"site": "O2", "mean": -1.98, "tensor": [[-2.24, -0.42, 0.16], [-0.4, -2.57, 0.28], [0.08, 0.32, -1.14]]}, {"site": "O3", "mean": -2.0, "tensor": [[-2.19, 0.26, 0.29], [0.26, -1.59, -0.57], [0.27, -0.55, -2.21]]}, {"site": "O4", "mean": -1.97, "tensor": [[-2.15, 0.08, -0.25], [0.11, -1.2, 0.59], [-0.28, 0.51, -2.56]]}]}, "structure": {"cell": {"a": 6.428, "b": 7.023, "c": 8.133, "beta": 126.36}, "sites": [["Pu", "4e", 0.1838, 0.1658, 0.2864], ["P", "4e", 0.3051, 0.6655, 0.1909], ["O", "4e", 0.1117, 0.6669, 0.6117], ["O", "4e", 0.1925, 0.509, 0.2495], ["O", "4e", 0.3306, 0.6062, 0.0212], ["O", "4e", 0.4174, 0.2189, 0.1315]], "relaxed_in": "r²SCAN", "starting_structure": "a calculated one from the Materials Project"}, "ground_state": {"method": "r²SCAN", "program": "dft", "energy_above_hull_meV_per_atom": 0, "magnetic_order": "ferromagnetic", "kind_of_order_is_decided_in_this_method": false}, "notes_on_the_results": {"notes": ["Where the gap without exact exchange is narrow or closed, as it is here, HSE06's electronic permittivity can be far off.", "The remaining notes are on the crystal's structure and ground state.", "The ground state's moments on plutonium are the spins alone, without the orbital moments that spin–orbit coupling brings. The real moments on plutonium, and their order, may be quite different, or they may vanish.", "The magnetic order is undecided, since the lowest states are too close to rank with confidence."]}, "run_times": {"this_property": ["HSE06 single point (24 atoms, 36 k-points, spin-polarised): 5.6 min on 16 vCPUs (AMD EPYC).", "HSE06 DFPT permittivity and Born charges with their ground state (24 atoms, 36 k-points, spin-polarised): 39 min on 32 vCPUs (AMD EPYC).", "Together these used 22 vCPU-hours."]}}